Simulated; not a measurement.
{"material": "amorphous SiO₂/largely crystalline HfO₂ with an oxide layer of 50% Dy and 50% Ga", "family": "dipole layers between amorphous silica and largely crystalline hafnia", "design": {"dopant": "Ga", "codopant": "Dy", "share": 50}, "added_cations_1e14_per_cm2": {"Dy": 3.63, "Ga": 3.63}, "method": "Learned potentials made this structure. NEP89 quenched the two films, and PET-MAD relaxed them, and then, with every mass set to 25 u, melted the middle of the stack at 5000 K, held it at 3200 K for 4.5 ps, cooled it to 1400 K in 9 ps and then to 100 K, and relaxed it. r²SCAN in our DFT code at 500 eV (PAW, Γ point, dipole correction) then relaxed it for up to 12 steps, towards 0.12 eV/Å. Atoms tagged 0 stayed where the potentials put them, and those tagged 2 moved as one body. The undoped stacks' and crystalline oxides' values were calculated beforehand in our DFT code, with the same PAW files. A threshold shift is the vacuum step of a blank, which is the same stack with a layer of HfO₂, less this stack's. The learned potential is poor for open 4f shells, so it melted Y in place of Dy, and only the DFT relaxation tells the two apart. There Dy is trivalent, with its 4f electrons held in the core, so their levels are left out of the gap.", "check_against_measurements": "This method missed its check: for six elements, differences between mean shifts were 0.32 V off, where 0.25 was allowed and predicting no change gives 0.44. That supports a large change's direction, and not its size. The other quantities are unchecked. Measured with Dy alone, in other stacks: about −0.25 V from a 1 nm cap, of which an unknown share reached the interface (Van Elshocht et al., Journal of Vacuum Science and Technology B 27, 209, 2009). No measured shift was compared for Ga.", "limits": "There is no silicon channel, gate metal or fixed charge, and the layer was put at the interface by hand. The potentials have no explicit long-range electrostatics. PET-MAD's energies favour large dipoles more than r²SCAN's do, so it probably exaggerates differences between layers. The slab's free faces can set its gap. The melt's height is fixed by an assumed volume for each oxide, which the added thickness mostly repeats.", "note": "This is one small glass. Its step scatters from glass to glass by 0.6 to 1.2 V, depending on the layer, so only the mean of many is a prediction. A state's shares are as our DFT code divides it among the atoms, and another division would give other shares.", "caution": "Some of these results are doubtful; see the notes after them.", "zero_of_the_shifts": "The blank only adds HfO₂ to HfO₂, which should shift nothing, yet its vacuum step lies 0.26 ± 0.05 V from that of the stack with no layer, for an unknown cause. So the zero of these shifts is unsure by about that much, and those from the blank were mostly more negative than the measured ones. This layer's mean shift is negative from the blank and positive from the stack with no layer, so the calculation doesn't show which way it moves a threshold.", "threshold_shift_of_all_cells_V": {"mean": -0.204, "standard_error": 0.069, "cells": 127, "mean_from_the_stack_with_no_layer": 0.061}, "r2SCAN": {"vacuum_step_hafnia_less_silica_eV": -1.454, "slab_gap_eV": 4.198, "highest_filled_state_shares": {"O": 0.93, "Si": 0.0, "Hf": 0.01, "Ga": 0.01, "Dy": 0.04}, "lowest_empty_state_shares": {"O": 0.41, "Si": 0.0, "Hf": 0.59, "Ga": 0.0, "Dy": 0.0}, "threshold_shift_V": -0.242, "largest_force_left_eV_per_angstrom": 0.068, "dopants": {"Dy": {"effective_coordination_number": 6.22, "oxygen_bond_angstrom": 2.328, "share_of_its_oxygens_on_Si": 0.35, "share_of_its_oxygens_on_Hf": 0.65}, "Ga": {"effective_coordination_number": 3.95, "oxygen_bond_angstrom": 1.846, "share_of_its_oxygens_on_Si": 0.47, "share_of_its_oxygens_on_Hf": 0.47}}, "Si_O_Si_bridges": 43, "oxygens_on_one_Si": 10, "O_O_bonds": 0}, "structure_from_the_learned_potentials": {"cell_angstrom": [10.5, 10.5, 29.0], "elements": "O O O O O Si Si O O O O O O O Si O O Si O O O Si Si Si Si O O Si O O O Si O Si O O O O O O O Si O O O Si O Si O O Si Si O O Si O Si O O Si Si O O O Si O Si O O Si O Si O O O O Hf Hf O Hf Hf O O O O O O O O Hf O O Hf Hf O Hf O Hf Hf O O O Hf O Hf Hf O Hf O Hf O O O O Hf O Hf Hf O Hf O Hf O Hf O O O O O O O O O O O O O O O Hf Hf Hf O O Ga O Dy O O Ga O O Dy O O Dy O O Ga Dy Ga O O O", "tags": "00010000110000011110000101110100111110010010011010111110110100111001111021121221221111122221212221111121122211212212122211121112221211222121211211111111111111111111", "positions_angstrom": [[8.595, 2.858, 5.24], [7.49, 2.323, 7.55], [4.572, 2.184, 7.835], [4.52, 6.407, 11.897], [8.938, 7.068, 8.492], [7.246, 3.088, 6.141], [4.482, 1.883, 6.246], [7.182, 4.684, 6.424], [8.041, 2.965, 11.615], [4.707, 0.094, 9.488], [0.291, 10.341, 7.905], [3.583, 8.041, 5.788], [9.866, 8.601, 6.199], [5.073, 6.066, 6.352], [10.054, 2.414, 5.842], [0.409, 1.604, 11.709], [1.921, 5.712, 12.093], [4.888, 1.695, 9.348], [3.362, 1.284, 12.939], [5.875, 2.416, 5.561], [7.478, 7.368, 6.39], [3.532, 6.531, 6.392], [8.811, 2.454, 8.472], [4.405, 8.036, 11.903], [6.568, 6.095, 6.927], [8.834, 3.819, 9.283], [2.116, 0.031, 10.209], [4.168, 2.354, 12.099], [2.935, 6.519, 7.913], [3.38, 4.962, 10.015], [10.207, 0.818, 5.504], [3.209, 9.513, 6.376], [3.808, 3.915, 12.471], [0.813, 0.128, 11.203], [1.022, 9.648, 12.51], [0.644, 5.731, 16.31], [8.95, 1.147, 9.358], [2.65, 5.409, 5.579], [6.499, 6.269, 8.548], [6.391, 2.015, 9.863], [4.184, 0.282, 6.0], [2.167, 3.931, 6.12], [0.972, 5.696, 9.564], [8.343, 9.506, 8.017], [10.048, 2.59, 7.452], [7.707, 6.789, 9.569], [3.911, 2.323, 10.478], [9.527, 10.202, 8.914], [7.861, 5.637, 10.714], [0.786, 3.398, 5.416], [3.459, 5.223, 11.611], [0.458, 0.933, 15.946], [10.139, 9.767, 10.365], [3.684, 8.451, 10.51], [0.559, 5.787, 11.118], [2.064, 4.099, 7.754], [3.351, 9.715, 9.536], [3.565, 8.419, 13.231], [1.741, 9.798, 5.78], [8.66, 4.224, 10.818], [8.673, 8.107, 7.222], [3.147, 9.31, 7.978], [10.299, 7.139, 11.348], [5.831, 8.732, 12.193], [7.339, 9.1, 11.742], [3.262, 2.797, 5.715], [2.335, 5.307, 8.825], [7.516, 8.195, 10.383], [7.452, 0.224, 11.546], [6.959, 1.768, 11.371], [8.417, 8.713, 12.92], [0.245, 10.005, 6.315], [3.935, 2.689, 23.693], [5.197, 2.689, 20.049], [2.111, 4.739, 18.779], [1.493, 2.688, 23.754], [9.092, 0.932, 19.723], [2.642, 4.438, 23.328], [9.143, 7.938, 21.739], [1.078, 9.522, 18.358], [0.054, 6.187, 22.229], [9.183, 9.693, 23.689], [0.455, 4.14, 14.082], [7.598, 4.44, 17.922], [4.982, 7.977, 17.944], [10.36, 9.544, 20.088], [0.102, 7.522, 14.265], [9.183, 2.692, 23.692], [6.741, 2.69, 23.746], [2.641, 0.938, 23.327], [6.422, 0.94, 21.928], [4.657, 6.158, 20.022], [7.888, 4.439, 23.32], [3.926, 4.31, 19.512], [1.493, 9.686, 23.752], [0.056, 2.69, 22.223], [9.145, 0.946, 21.736], [0.994, 2.86, 18.504], [4.197, 0.866, 19.58], [0.183, 0.901, 18.467], [7.568, 8.346, 17.489], [7.874, 2.547, 19.527], [2.642, 7.936, 23.329], [0.989, 1.209, 14.431], [0.782, 6.208, 18.242], [5.304, 6.19, 22.219], [6.418, 4.44, 21.93], [7.889, 7.939, 23.321], [2.155, 7.631, 18.647], [6.459, 2.767, 18.074], [3.895, 0.94, 21.742], [7.562, 2.337, 16.496], [6.742, 6.19, 23.745], [3.935, 9.692, 23.699], [8.7, 8.173, 19.392], [3.893, 7.944, 21.742], [3.93, 8.055, 19.575], [7.892, 0.94, 23.319], [1.17, 0.939, 21.938], [0.057, 9.687, 22.222], [10.244, 6.162, 20.024], [8.742, 4.627, 19.619], [2.832, 2.333, 19.102], [5.304, 2.69, 22.22], [5.417, 0.828, 17.908], [3.156, 6.347, 14.984], [10.37, 2.787, 20.158], [1.168, 4.44, 21.942], [1.495, 6.187, 23.76], [3.938, 6.19, 23.696], [10.176, 8.019, 17.926], [6.743, 9.69, 23.747], [4.122, 9.438, 15.672], [5.12, 9.638, 20.169], [9.14, 4.446, 21.737], [3.891, 4.444, 21.739], [9.183, 6.189, 23.701], [7.026, 10.137, 15.326], [1.17, 7.934, 21.94], [5.813, 9.497, 16.804], [5.304, 9.691, 22.224], [1.313, 5.91, 14.501], [8.231, 6.038, 15.845], [6.42, 7.941, 21.93], [10.228, 8.339, 12.661], [10.111, 4.515, 11.488], [6.533, 6.297, 17.401], [9.562, 0.096, 15.917], [8.935, 2.387, 14.249], [4.323, 7.716, 14.889], [10.096, 4.392, 18.14], [5.04, 4.248, 17.875], [8.444, 8.131, 15.4], [2.782, 9.962, 19.279], [7.851, 9.965, 19.512], [9.228, 4.117, 15.967], [6.038, 7.604, 15.496], [1.562, 10.347, 16.499], [8.113, 1.094, 15.266], [2.648, 10.267, 14.178], [0.071, 2.453, 13.343], [5.752, 2.076, 12.4], [7.7, 6.413, 19.496], [0.448, 2.461, 16.565]]}, "structure_after_r2SCAN": {"cell_angstrom": [10.5, 10.5, 29.0], "elements": "O O O O O Si Si O O O O O O O Si O O Si O O O Si Si Si Si O O Si O O O Si O Si O O O O O O O Si O O O Si O Si O O Si Si O O Si O Si O O Si Si O O O Si O Si O O Si O Si O O O O Hf Hf O Hf Hf O O O O O O O O Hf O O Hf Hf O Hf O Hf Hf O O O Hf O Hf Hf O Hf O Hf O O O O Hf O Hf Hf O Hf O Hf O Hf O O O O O O O O O O O O O O O Hf Hf Hf O O Ga O Dy O O Ga O O Dy O O Dy O O Ga Dy Ga O O O", "tags": "00010000110000011110000101110100111110010010011010111110110100111001111021121221221111122221212221111121122211212212122211121112221211222121211211111111111111111111", "positions_angstrom": [[8.595, 2.858, 5.24], [7.49, 2.323, 7.55], [4.572, 2.184, 7.835], [4.438, 6.32, 11.941], [8.938, 7.068, 8.492], [7.246, 3.088, 6.141], [4.482, 1.883, 6.246], [7.182, 4.684, 6.424], [7.964, 2.967, 11.618], [4.674, 0.066, 9.516], [0.291, 10.341, 7.905], [3.583, 8.041, 5.788], [9.866, 8.601, 6.199], [5.073, 6.066, 6.352], [10.054, 2.414, 5.842], [0.32, 1.444, 11.679], [1.812, 5.618, 12.078], [4.842, 1.67, 9.353], [3.272, 1.201, 12.951], [5.875, 2.416, 5.561], [7.478, 7.368, 6.39], [3.532, 6.531, 6.392], [8.811, 2.454, 8.472], [4.327, 7.948, 11.884], [6.568, 6.095, 6.927], [8.76, 3.823, 9.271], [2.088, -0.085, 10.248], [4.072, 2.28, 12.108], [2.935, 6.519, 7.913], [3.34, 4.926, 10.033], [10.207, 0.818, 5.504], [3.209, 9.513, 6.376], [3.698, 3.834, 12.491], [0.761, -0.026, 11.202], [0.935, 9.479, 12.504], [0.311, 5.37, 16.216], [8.967, 1.151, 9.368], [2.65, 5.409, 5.579], [6.499, 6.269, 8.548], [6.338, 2.008, 9.875], [4.184, 0.282, 6.0], [2.167, 3.931, 6.12], [0.95, 5.703, 9.517], [8.343, 9.506, 8.017], [10.048, 2.59, 7.452], [7.695, 6.795, 9.56], [3.841, 2.268, 10.481], [9.527, 10.202, 8.914], [7.814, 5.648, 10.718], [0.786, 3.398, 5.416], [3.365, 5.15, 11.637], [0.167, 0.561, 15.844], [10.088, 9.671, 10.335], [3.666, 8.35, 10.461], [0.495, 5.758, 11.054], [2.064, 4.099, 7.754], [3.337, 9.655, 9.543], [3.434, 8.317, 13.176], [1.741, 9.798, 5.78], [8.587, 4.22, 10.806], [8.673, 8.107, 7.222], [3.147, 9.31, 7.978], [10.238, 7.11, 11.284], [5.733, 8.684, 12.16], [7.234, 9.077, 11.711], [3.262, 2.797, 5.715], [2.335, 5.307, 8.825], [7.444, 8.204, 10.342], [7.37, 0.202, 11.55], [6.886, 1.755, 11.388], [8.289, 8.639, 12.885], [0.245, 10.005, 6.315], [3.561, 2.267, 23.56], [4.855, 2.28, 19.918], [1.77, 4.331, 18.661], [1.12, 2.266, 23.62], [8.744, 0.522, 19.584], [2.269, 4.016, 23.195], [8.769, 7.515, 21.606], [0.748, 9.124, 18.23], [-0.32, 5.765, 22.096], [8.81, 9.271, 23.556], [0.119, 3.852, 14.014], [7.273, 4.03, 17.769], [4.683, 7.562, 17.828], [10.004, 9.139, 19.956], [-0.207, 7.247, 14.212], [8.809, 2.27, 23.559], [6.368, 2.268, 23.613], [2.268, 0.515, 23.194], [6.049, 0.518, 21.795], [4.31, 5.739, 19.897], [7.515, 4.017, 23.187], [3.587, 3.894, 19.372], [1.119, 9.264, 23.619], [-0.318, 2.267, 22.09], [8.772, 0.524, 21.602], [0.654, 2.471, 18.392], [3.849, 0.457, 19.454], [-0.166, 0.493, 18.337], [7.275, 7.925, 17.365], [7.53, 2.139, 19.39], [2.268, 7.514, 23.196], [0.76, 0.921, 14.371], [0.452, 5.812, 18.142], [4.93, 5.768, 22.086], [6.044, 4.018, 21.796], [7.516, 7.517, 23.188], [1.83, 7.23, 18.512], [6.122, 2.372, 17.936], [3.521, 0.518, 21.608], [7.238, 1.93, 16.368], [6.368, 5.768, 23.612], [3.562, 9.27, 23.566], [8.366, 7.764, 19.246], [3.52, 7.522, 21.609], [3.601, 7.637, 19.435], [7.518, 0.518, 23.186], [0.797, 0.517, 21.804], [-0.316, 9.265, 22.089], [9.89, 5.754, 19.906], [8.393, 4.217, 19.483], [2.494, 1.928, 18.972], [4.931, 2.267, 22.087], [5.099, 0.446, 17.802], [2.802, 6.141, 14.869], [10.02, 2.369, 20.028], [0.795, 4.018, 21.809], [1.121, 5.765, 23.627], [3.564, 5.768, 23.563], [9.854, 7.621, 17.799], [6.369, 9.268, 23.614], [3.862, 9.151, 15.672], [4.776, 9.227, 20.034], [8.766, 4.023, 21.604], [3.517, 4.021, 21.606], [8.81, 5.767, 23.568], [6.743, 9.75, 15.267], [0.797, 7.512, 21.807], [5.559, 9.13, 16.772], [4.93, 9.268, 22.09], [0.978, 5.624, 14.428], [7.908, 5.662, 15.713], [6.046, 7.519, 21.797], [10.09, 8.221, 12.669], [10.055, 4.491, 11.423], [6.22, 5.898, 17.235], [9.294, -0.301, 15.755], [8.657, 2.004, 14.145], [4.021, 7.459, 14.823], [9.758, 3.998, 18.018], [4.7, 3.845, 17.741], [8.129, 7.768, 15.275], [2.44, 9.549, 19.167], [7.502, 9.564, 19.33], [8.889, 3.74, 15.858], [5.738, 7.253, 15.376], [1.284, 9.997, 16.408], [7.829, 0.702, 15.145], [2.536, 10.139, 14.154], [-0.178, 2.165, 13.304], [5.665, 2.036, 12.408], [7.364, 6.005, 19.334], [0.112, 2.083, 16.472]]}, "notes_on_the_results": {"known_limit": "Where our DFT code holds a lanthanide's 4f shell in the core, it uses pslibrary's PAW files with an added f projector. That projector was set by agreement with VASP, so a repeat in VASP isn't wholly independent. "}, "run_times": ["melt and quench of 2 cells with the learned potential PET-MAD, 64 runs (164 atoms): 2,379 to 7,115 s each on 4 vCPUs (AMD EPYC, Intel Xeon).", "r²SCAN relaxation in our DFT code, 128 runs (164 atoms): 133 to 1,207 s each on 16 vCPUs (AMD EPYC, Intel Xeon).", "HSE06 single point in our DFT code, 4 runs (164 atoms): 446 to 975 s each on 16 vCPUs (AMD EPYC, Intel Xeon)."]}